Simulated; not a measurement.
{"formula": "K3Ta2AsSe11", "space_group": "Cc", "property": "the paramagnet's gap, local moments and mass enhancement, from its d electrons' repulsion", "method": {"name": "DFT+DMFT, starting from the crystal as relaxed in r²SCAN+rVV10", "program": "w2dynamics 1.1.5; Quantum ESPRESSO 7.5; TRIQS 4.0.2", "settings": {"double_counting": "fixed", "bands": "pbesol", "kelvin": 600, "anion_u": true}, "run_in": "PBEsol+DMFT at 600 K with a fixed double counting", "by_quantity": ["band gap: PBEsol+DMFT at 600 K with a fixed double counting, paramagnetic"], "in_general": "Dynamical mean-field theory solves open d shells' density–density repulsion by quantum Monte Carlo, without magnetic order, spin–orbit coupling or correlations between atoms. It starts from DFT, with a fixed U lowering anions' p levels. U is from linear response (±0.5 eV), and J 70% of the atom's. Gaps are mostly within 1 eV of measurement (Fe₂O₃'s is nearly doubled), γ within about threefold. Some Mott insulators stay metallic. This calculation starts from PBEsol's bands. In our tests its gaps on r²SCAN's and PBEsol's bands differed by up to about 0.8 eV, either way. On r²SCAN's its γ was lower in 9 of 10 metals, typically by 15%, and so further below measurement in 8. On r²SCAN's bands over a third of the high-spin oxides of Mn, Fe and Co didn't settle, and so got no values. On PBEsol's, the fluoride MnF₂'s gap is 2 to 4 eV too narrow. Quantum ESPRESSO gives the bands and U. TRIQS gives the orbitals and lattice sums, and w2dynamics the Monte Carlo, which TRIQS repeats. Our own scripts run the loop, fit the self-energy, and derive gaps, masses and γ.", "caveats": ["A broad band may give none, though it holds many states. The gap is found from a self-energy that is continued from imaginary frequencies, so gaps that differ by under about 0.4 eV may differ only by noise.", "Hund's coupling, the double counting and the use of a U on anions were chosen here to suit measured gaps, masses and heat capacities, perhaps including this crystal's."]}, "values": {"paramagnet's_state_by_DMFT_(insulator_semimetal_bad_metal_damped_metal_or_Fermi_liquid)": "insulator", "paramagnet's_gap_by_DMFT_in_eV": 1.7, "magnetic_ions'_share_of_the_states_at_the_poorer_edge_of_the_gap_by_DMFT_taken_as_0_if_there_is_no_gap_or_a_wide_band_sets_it_in_%": 0, "mass_enhancement_by_DMFT": null, "electronic_heat_capacity_coefficient_γ_by_DMFT_per_formula_unit_in_mJ/(mol_K²)": null, "paramagnet's_largest_lasting_local_moment_along_one_axis_by_DMFT_in_μB": 0.0, "largest_instantaneous_local_moment_along_one_axis_by_DMFT_in_μB": 1.62}, "structure": {"cell": {"a": 14.902, "b": 12.882, "c": 9.946, "beta": 100.61}, "sites": [["K", "4a", 0, 0.0674, 0], ["K", "4a", 0.1174, 0.417, 0.7547], ["K", "4a", 0.2431, 0.0751, 0.6626], ["Ta", "4a", 0.1988, 0.2286, 0.2728], ["Ta", "4a", 0.3832, 0.2921, 0.0878], ["As", "4a", 0.4604, 0.1495, 0.8173], ["Se", "4a", 0.0372, 0.1703, 0.6742], ["Se", "4a", 0.087, 0.3117, 0.0724], ["Se", "4a", 0.1174, 0.3497, 0.4268], ["Se", "4a", 0.1271, 0.076, 0.3299], ["Se", "4a", 0.2031, 0.2019, 0.0127], ["Se", "4a", 0.2986, 0.4656, 0.0264], ["Se", "4a", 0.3078, 0.4062, 0.2521], ["Se", "4a", 0.332, 0.248, 0.4838], ["Se", "4a", 0.3683, 0.1554, 0.2945], ["Se", "4a", 0.3915, 0.3159, 0.8284], ["Se", "4a", 0.395, 0.0922, 0.0123]], "relaxed_in": "r²SCAN+rVV10", "starting_structure": "a measured one from the Crystallography Open Database"}, "notes_on_the_results": {"notes": ["DFT+DMFT of the paramagnet at 600 K, by w2dynamics and TRIQS on Quantum ESPRESSO's PBEsol bands without spin. A fixed U, from linear response in other compounds, acts on the p shells: 2 eV on As and 3 eV on Se. The d shells have U from linear response and J at 70% of the free atom's: 2.6 and 0.45 eV for Ta1; 2.6 and 0.45 eV for Ta2. Spin–orbit coupling is left out, though in Ta it can decide the state. The double counting is fixed at the bands' own d counts, which holds the shells near those, in place of the density's feedback.", "The paramagnet is an insulator, with a gap of 1.7 eV, where the bands have a gap of 1.7 eV. In their nearest 0.5 eV, the main bodies of states are 2% Ta1 d and 3% Ta2 d on the filled side and 24% Ta1 d and 21% Ta2 d on the empty one.", "Ta1's d shell holds 3.65 electrons with its share of the bonds (3.68 in the bands), and that number fluctuates by ±1.18. Electrons in each orbital: 0.62; 0.64; 0.76; 0.79; 0.83.", "Ta1's moment is 1.62 μB at any instant, as a root mean square along one axis, and 0.00 μB of that lasts rather than being screened. Its d states peak at about −2.5, +1.4 and +3.1 eV from the middle of the gap.", "Ta2's d shell holds 3.60 electrons with its share of the bonds (3.64 in the bands), and that number fluctuates by ±1.17. Electrons in each orbital, lowest level first: 0.61; 0.67; 0.70; 0.79; 0.83.", "Ta2's moment is 1.62 μB at any instant, as a root mean square along one axis, and 0.05 μB of that lasts rather than being screened. Its d states peak at about −2.5, +1.6 and +3.2 eV from the middle of the gap. Peaks that lie over 1 eV away are rough, and may merge. A broad band may give none, though it holds many states. The gap is found from a self-energy that is continued from imaginary frequencies, so gaps that differ by under about 0.4 eV may differ only by noise."]}, "run_times": {"this_calculation": ["Quantum ESPRESSO, DFPT@PBEsol linear-response Hubbard U with its ground state (34 atoms, 2 perturbed atoms, coarse k- and q-meshes): 37 min on 16 vCPUs (AMD EPYC)."]}}